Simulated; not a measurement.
{"formula": "NaScGe2O6", "space_group": "C2/c", "property": "band gap", "method": {"name": "HSE06, without phonons or spin–orbit coupling, but for the values that name the coupling", "program": "dft"}, "notes": ["Coordinates of k are in the reciprocal axes of the conventional cell."], "structure": {"cell": {"a": 10.213, "b": 9.132, "c": 5.583, "beta": 107.47}, "sites": [["Na", "4e", 0, 0.1977, 0.25], ["Sc", "4e", 0, 0.599, 0.25], ["Ge", "8f", 0.2107, 0.0917, 0.7586], ["O", "8f", 0.1104, 0.4185, 0.1379], ["O", "8f", 0.1397, 0.0088, 0.9773], ["O", "8f", 0.1408, 0.2635, 0.6882]], "relaxed_in": "r²SCAN", "starting_structure": "a measured one from the Crystallography Open Database"}, "values": {"band_gap_eV": 5.63, "gap_type": "indirect", "valence_top_at": "zone-boundary point k = (1, 0, 0)", "conduction_bottom_at": "Γ", "least_direct_gap_eV": 5.69, "least_direct_gap_at": "Γ", "band_gap_with_spin_orbit_eV": 5.63}, "ground_state": {"method": "r²SCAN", "program": "dft", "energy_above_hull_meV_per_atom": 0, "band_gap_eV": 4.5, "magnetic_order": "none"}, "notes_on_the_results": {"notes": ["Spin–orbit coupling doesn't change the gap in r²SCAN on this structure, and so is taken not to change HSE06's."], "on_the_method": {"known_error": "In our tests on crystals other than halides to which it gave 4 to 6 eV, HSE06 missed 14 measured band gaps by 0.4 eV on average, nearly always too narrow, and 28 edges of absorption by as much, either way."}}, "run_times": {"this_property": ["HSE06 single point with band energies (20 atoms, 24 k-points, bands at 3 k-points): 25 s on 16 vCPUs (AMD EPYC).", "r²SCAN+SOC single point with band energies (20 atoms, 36 k-points, with a search for the band edges over many further k-points): 14 s on 16 vCPUs (AMD EPYC).", "Together these used 10 vCPU-minutes.", "Of these, the runs added for a study of the band edges with spin–orbit coupling (methods run: r²SCAN+SOC) used 3.7 vCPU-minutes.", "A calculation may also rest on runs that weren't added for it."]}}